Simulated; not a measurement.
{"formula": "Mg3Pd2AuGa3", "space_group": "P-62m", "property": "relaxed structure and formation energy", "method": {"name": "r²SCAN", "program": "dft", "known_error": "On alloys and other crystals with few anions or none in our tests, it missed measured formation enthalpies by 0.05 eV per atom and volumes by 1.5% on average. Its competing phases and elements may have used any of our builds. Put on one zero, their energies agreed within 0.13 meV per atom in nine of ten, but about one magnetic run in fifty ended in another state."}, "notes": ["A learned potential took the relaxation's first steps, and DFT finished it. No distortion of lower symmetry was looked for, except any that an order of spins or orbitals brings, so the crystal may be unstable against one.", "The values with spin–orbit coupling rest on a further run, with no atom moved. All the others leave it out.", "The hull is built from a list of measured and predicted phases of these elements, in the same method. Most of those were relaxed by a learned potential and then loosely by DFT, which in a few left the potential's cell as it was.", "In our tests the cohesive energies of 22 transition metals missed by 0.4 eV per atom on average, and a compound carries its elements' errors in proportion.", "The states at the Fermi level are averaged over about 0.1 eV.", "Our list of phases has no other structure of this formula, so none was compared."], "structure": {"cell": {"a": 7.364, "c": 3.217}, "sites": [["Mg", "3f", 0.3812, 0, 0], ["Pd", "2d", "1/3", "2/3", 0.5], ["Au", "1a", 0, 0, 0], ["Ga", "3g", 0.7043, 0, 0.5]], "relaxed_in": "r²SCAN", "before_relaxation": {"source": "a calculated one from the Open Quantum Materials Database", "space_group": "P-62m", "cell": {"a": 7.389, "c": 3.32}, "sites": [["Mg", "3f", 0.3866, 0, 0], ["Pd", "2d", "1/3", "2/3", 0.5], ["Au", "1a", 0, 0, 0], ["Ga", "3g", 0.7093, 0, 0.5]]}}, "values": {"formation_energy_eV_per_atom": -0.509, "energy_above_hull_meV_per_atom": 47, "cohesive_energy_eV_per_atom": 3.32, "band_gap_eV": 0.0, "states_at_fermi_level_per_eV_per_atom": 0.29, "unenhanced_sommerfeld_coefficient_mJ_per_K2_per_mol_of_atoms": 0.69, "density_g_per_cm3": 7.61, "volume_Å3_per_atom": 16.78, "magnetic_order": "none", "formation_energy_with_spin_orbit_eV_per_atom": -0.513, "band_gap_with_spin_orbit_eV": 0.0, "states_at_fermi_level_with_spin_orbit_per_eV_per_atom": 0.29, "dimensions_of_bonding": 3, "is_polar": false, "nearest_neighbours_Å": {"Pd–Ga": 2.6, "Au–Ga": 2.71, "Mg–Pd": 2.81}, "neighbours": {"Mg": "4 Pd at 2.81 Å, 1 Au at 2.81 Å, 6 Ga (2 at 2.87 and 4 at 3.02 Å) and 2 Mg at 3.22 Å", "Pd": "3 Ga at 2.60 Å, 6 Mg at 2.81 Å and 2 Pd at 3.22 Å", "Au": "6 Ga at 2.71 Å, 3 Mg at 2.81 Å and 2 Au at 3.22 Å", "Ga": "2 Pd at 2.60 Å, 2 Au at 2.71 Å, 6 Mg (2 at 2.87 and 4 at 3.02 Å) and 2 Ga at 3.22 Å [anticuboctahedron]"}, "lowest_mixture_of_other_formulas": [{"formula": "Mg2Pd2Ga3", "space_group": "C2/m", "share_of_atoms": 0.778, "formation_energy_eV_per_atom": -0.54, "structure_is_from": "Alexandria"}, {"formula": "MgAu", "space_group": "Pm-3m", "share_of_atoms": 0.222, "formation_energy_eV_per_atom": -0.61, "structure_is_from": "the Materials Project"}], "energy_above_that_mixture_meV_per_atom": 47}, "notes_on_the_results": {"notes": ["The formation energy is relative to hcp Mg, fcc Pd (ferromagnetic in r²SCAN, unlike the real metal; the moments lower that metal by about 10 meV per Pd atom), fcc Au and α-Ga.", "No lower state came from starting with parallel or opposed spins."]}, "run_times": {"relaxation_and_ground_state": ["The learned potential PET-MAD, first guess at the structure, which DFT may not use (9 atoms): 10 s on 4 vCPUs (AMD EPYC).", "r²SCAN single point, 11 runs: from 7 s (9 atoms, 275 k-points, light settings) to 38 s (18 atoms, 150 k-points, spin-polarised, light settings) on 4 vCPUs (AMD EPYC), summing to 3.1 min.", "r²SCAN single point (18 atoms, 198 k-points, spin-polarised, light settings): 27 s on 16 vCPUs (AMD EPYC).", "r²SCAN relaxation (9 atoms, 300 k-points, 5 steps): 21 s on 4 vCPUs (AMD EPYC).", "r²SCAN relaxation (9 atoms, 784 k-points, 6 steps): 13 s on 16 vCPUs (AMD EPYC).", "r²SCAN single point with band energies (9 atoms, 324 k-points, bands at 144 k-points): 31 s on 4 vCPUs (AMD EPYC).", "r²SCAN single point with density of states (9 atoms, 144 k-points, 1,152-point k-mesh for the density of states): 20 s on 4 vCPUs (AMD EPYC).", "r²SCAN+SOC single point with density of states (9 atoms, 144 k-points, 1,152-point k-mesh for the density of states): 17 s on 16 vCPUs (AMD EPYC).", "Together these used 33 vCPU-minutes."]}}